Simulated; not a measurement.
{"formula": "Bi(BF4)3", "space_group": "P6_3/m", "property": "point defect", "of": {"defect": "Zr on Bi's site"}, "method": {"name": "r²SCAN supercell at one k-point, searched from several starting structures in PBEsol, corrected for its size, and set against HSE06's band edges", "program": "VASP 6.6.1, with our DFT code for the band edges and the permittivity, and pydefect 0.10.1 for the correction"}, "notes": ["Charges from +1 to −1 were calculated, in a supercell of 96 atoms whose images lie 10.6 Å apart. There, at one mean-value k-point, away from Γ, VASP relaxed 14 defect structures with PBEsol, and then, with r²SCAN, the best at each charge that the defect held. A relaxation stops, often at its first step in the second functional, once it is predicted to gain under 4 meV more in the first or 8 meV in the second, and that gain is counted. One that runs out of steps may have up to 50 meV left. The size correction (after Kumagai and Oba) uses a static permittivity of 7.1 to 12.9 by axis.", "The band edges are HSE06's, by our DFT code, 8.0 eV apart. Aligned by the mean electrostatic potential, HSE06's valence-band top lies 0.99 eV below r²SCAN's, and its conduction-band bottom 0.28 eV above r²SCAN's, whose gap is 6.68 eV with the supercell's settings. These values leave out spin–orbit coupling, which narrows the ground state's gap by 1.62 eV. Unless it is said below, a deep level stays put while those edges move, so its depth changes by that edge's shift.", "Each charge's spin was chosen at a k-point that splits degenerate levels, and in PBEsol unless another came close there, so a higher one may be the true one. Only the nearest neighbours are listed, so longer bonds may be left out.", "The remaining notes are on the crystal's structure and ground state.", "Without spin–orbit coupling, the gap in r²SCAN of a compound of Pb, Bi or Po can be far wider than the real one, as it is in PbTe and Bi₂Te₃.", "With spin–orbit coupling a gap in r²SCAN is usually too narrow, so it needn't be nearer the real one than the gap without."], "caution": "Some of these results are doubtful; see the notes after them.", "values": {"stable_charges": null, "transition_levels": null, "formation_energy_with_fermi_level_at_valence_band_top_eV": null, "formation_energy_with_fermi_level_in_mid_gap_eV": null}, "structure": {"cell": {"a": 8.947, "c": 5.754}, "sites": [["Bi", "2c", "1/3", "2/3", 0.25], ["B", "6h", 0.3836, 0.0923, 0.25], ["F", "6h", 0.0245, 0.4738, 0.25], ["F", "6h", 0.2123, 0.0115, 0.25], ["F", "12i", 0.2018, 0.7456, 0.5515]], "relaxed_in": "r²SCAN", "starting_structure": "a guess, made by putting other elements into another crystal's structure, and relaxing or resizing it with learned potentials"}, "ground_state": {"method": "r²SCAN", "program": "our DFT code", "energy_above_hull_meV_per_atom": 0, "magnetic_order": "none"}, "notes_on_the_results": {"notes": ["The defect's levels aren't settled, since at a charge of 0 a run didn't finish or didn't settle.", "The study goes on without counting those runs of the defect, so none of the numbers below is settled. As the Fermi level rises through the gap, the defect's charge goes from +1 to 0, then −1. (+1/0) lies 6.24 eV above the valence-band top and 1.71 eV below the conduction-band bottom. (0/−1) lies 6.78 eV above the valence-band top and 1.17 eV below the conduction-band bottom. A missing state could only deepen the donor level.", "At a charge of +1, it has 9 F at 2.14 to 2.26 Å, where Bi had 9 F at 2.39 to 2.42 Å. At a charge of 0, with one unpaired electron and 96% of the atoms' spin on one Zr, it has 8 F at 2.21 to 2.26 Å, where Bi had 9 F at 2.39 to 2.42 Å (of which 1 F is now 2.93 Å away), and lies 0.3 Å off the site. At a charge of −1, with two unpaired electrons and 92% of the atoms' spin on one Zr and one Bi, it has 8 F at 2.19 to 2.26 Å, where Bi had 9 F at 2.39 to 2.42 Å (of which 1 F is now 2.95 Å away), and lies 0.3 Å off the site, and 2 F atoms have moved 0.7 to 1.0 Å off their sites.", "Formation energy, not settled: −0.32 eV with the Fermi level in mid-gap (−4.29 eV at the valence-band top and 0.78 eV at the conduction-band bottom), under the conditions of growth that favour the defect most, with chemical potentials, counted from the elements at 0 K, of −5.59 eV for Zr and 0.00 eV for Bi, in equilibrium with elemental Bi, solid BF₃ from the Materials Project and solid ZrF₄ from the Materials Project. Where the energy is below zero, the defect would form until it had moved the Fermi level.", "At a charge of 0 the defect can capture a hole from the valence-band top, which frees 6.24 eV. Its luminescence isn't settled, since its levels aren't, so these numbers are only for information. The atoms then move, by 5.9 amu^½ Å in mass-weighted distance, and give 1.94 eV to phonons, so the emission peaks at 4.30 eV. Of that relaxation, 0.69 eV is the correction for the cell's size, mostly for the ions' polarisation beyond it. The motion and its forces are only those within the cell. By the forces that set off that motion, the phonons' mean energy is 81 meV, and so the Huang–Rhys factor is 24. That makes the band 0.93 eV wide at half its height in the cold, and 0.97 eV at 300 K. The two states' parabolas cross 2.4 eV up, which is the classical barrier to capture without light. Any error in HSE06's gap passes into these energies.", "At a charge of 0 and −1 at least one starting structure didn't settle, or rearranged the whole cell, and is left out. Where Zr has a partly filled d or f shell, its levels are less sure, since r²SCAN misplaces such a shell."], "on_the_method": {"known_error": "Twenty donors' levels were 0.15 eV from measured ones on average, but the seven deeper than 0.1 eV were 0.4 off and the worst 1.4; formation energies were 0.5 eV off for Schottky and Frenkel pairs, nearly all in halides, and a like calculation of neutral oxygen vacancies was 0.8 eV off."}}, "run_times": {"this_property": ["Our DFT code, HSE06 single point with band energies (32 atoms, 36 k-points, bands at 1 k-point): 1.9 min on 16 vCPUs (AMD EPYC).", "Our DFT code, r²SCAN single point with band energies (32 atoms, 80 k-points, bands at 4 k-points): 8 s on 16 vCPUs (AMD EPYC).", "Our DFT code, r²SCAN DFPT Γ-point phonons, permittivity and Born charges with their ground state (32 atoms, 36 k-points, further k-points of its own for the field's response): 67 s on 16 vCPUs (AMD EPYC).", "pydefect, finite-size charge corrections, 14 runs: 2 to 3 s each on 4 vCPUs, summing to 32 s.", "Its runs, timed or not, include those on the perfect crystal, and any on an element, but not those behind its hull of competing phases."]}}